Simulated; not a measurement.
{"formula": "Fr2YbCl4", "space_group": "I4/mmm", "property": "refractive index and optical absorption", "method": {"name": "r²SCAN+rVV10 by independent particles, moved to HSE06's gap, without excitons, local fields, phonons or spin–orbit coupling", "program": "dft", "known_error": "We have no test on compounds of ytterbium, and in our tests on 54 other crystals with direct gaps over 1.2 eV, it missed the refractive index measured below the gap by 3% on average."}, "notes": ["The onsets share the error of HSE06's gap. In our tests on two compounds of divalent ytterbium, HSE06's gap without spin–orbit coupling was 0.3 and 0.85 eV narrower than the measured one.", "HSE06 puts ytterbium's filled 4f levels too high, so a gap that starts from them is too narrow, and far too narrow with the coupling.", "The remaining notes are on the crystal's structure and ground state.", "Nearly all the compounds of Fr from which the hull is built are copies of like elements' compounds, so a missing competing phase is likelier than usual.", "r²SCAN binds trivalent Yb too weakly, by about 0.6 eV for each Yb atom beyond its usual error, and divalent YbCl₂ by 0.4, in our tests against measurement.", "r²SCAN puts ytterbium's filled 4f states too high, so the real gap may be much wider than r²SCAN's.", "With spin–orbit coupling a gap in r²SCAN+rVV10 is usually too narrow, so it needn't be nearer the real one than the gap without."], "caution": "Some of these results are doubtful; see the notes after them.", "values": {"refractive_index_at_long_wavelengths": 1.67, "electronic_permittivity": 2.79, "refractive_index_at_589_nm": 1.71, "refractive_index_at_589_nm_by_polarisation": {"across c": 1.71, "along c": 1.7}, "birefringence_at_long_wavelengths": 0.011, "birefringence_at_589_nm": 0.016, "abbe_number": null, "onset_of_direct_absorption_at_1_per_μm_eV": 3.35, "onset_above_band_gap_eV": 0.87, "onset_of_direct_absorption_at_10_per_μm_eV": 4.05, "direct_absorption_at_589_nm_per_μm": 0, "efficiency_of_an_ideal_solar_cell_0.5_μm_thick_by_direct_absorption_percent": 5.5}, "structure": {"cell": {"a": 5.35, "c": 17.465}, "sites": [["Fr", "4e", 0, 0, 0.3559], ["Yb", "2a", 0, 0, 0], ["Cl", "4c", 0, 0.5, 0], ["Cl", "4e", 0, 0, 0.1557]], "relaxed_in": "r²SCAN+rVV10", "starting_structure": "a guess, made by putting other elements into another crystal's structure, with its cell estimated from like compounds, by learned potentials and a fit to DFT's volumes"}, "ground_state": {"method": "r²SCAN+rVV10", "program": "dft", "energy_above_hull_meV_per_atom": 7, "magnetic_order": "none"}, "notes_on_the_results": {"notes": ["The shift to HSE06's gap, of 2.13 eV, is probably set by d or f levels. It would then be false for the other transitions, and this spectrum far from the real one.", "Every transition is moved up by 2.13 eV, which makes the least direct gap 2.47 eV, as in HSE06. That is also its band gap.", "The transition across r²SCAN+rVV10's least direct gap, at Γ, is weak: its Kane energy 2|p|²/m is 0.02 eV, as a mean over polarisations (0.02 across c and 0.03 along c). That is summed over the 3 transitions within about 0.03 eV of the lowest. No transition at that point up to 3.0 eV higher has a mean Kane energy of 1 eV.", "Direct absorption that is under 1 per μm, but can still matter in a thick piece, begins at the least direct gap of 2.47 eV.", "Some polarisation reaches 1 per μm at 3.34 eV, and at 3.67 eV all of them do, a spread of 0.33 eV. By axis, it is first reached at 3.34 eV across c and 3.67 eV along c.", "Up to 9 eV, the mean ε₂, smoothed by 0.1 eV, has peaks of 1.2 at 4.2 eV and 0.28 at 6.5 eV.", "The mean index rises by 0.0380 from 656 to 486 nm, for an Abbe number of 18.6, which doesn't count, since the crystal absorbs at or near those wavelengths.", "Sunlight (AM1.5G) offers 6.5 mA/cm² above the band gap of 2.47 eV, of which a film 500 nm thick on a mirror, with no reflection at its front, absorbs 2.8. With only the radiative loss of a perfect absorber with that gap, a film's efficiency would be 5.5%. That is as uncertain as the absorption near the edge.", "The shift exceeds the gap that it corrects, so the strength of the absorption near the edge is uncertain. r²SCAN+rVV10 misplaces the f levels of Yb, so the transitions from or to them are unreliable.", "Spin–orbit coupling, which is left out, narrows the least direct gap by 0.63 eV, and may move the onsets by as much. The absorption at 589 nm could then be much stronger. A solar cell's efficiency could be far from this one.", "The remaining notes are on the crystal's structure and ground state.", "Spin–orbit coupling takes the ground state's density of states at the Fermi level from 0.00 to 0.99 per eV per atom."]}, "run_times": {"this_property": ["HSE06 single point with band energies (7 atoms, 75 k-points, bands at 4 k-points): 7.2 min on 16 vCPUs (Intel Xeon).", "r²SCAN+rVV10 single point with independent-particle optics, 2 runs (7 atoms, 147 k-points): 47 s (1 k-point for the optics, 16 empty bands) and 2.9 min (48 empty bands, k·p interpolation between the k-points) on 4 vCPUs (Intel Xeon).", "Together these used 2.1 vCPU-hours."]}}